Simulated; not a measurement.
{"series": "Binding of F⁻, to give M(III) with 6 × fluoride, at a net charge of −3", "what_changes": "the element M", "about": "These values are gathered from the members' own records, and the series may have further members that aren't given here. A pair of members is compared in the methods that have both. The methods disagree on it if two put it in opposite orders, each by more than any stated margin, and it's otherwise too close to tell if one is within that margin. Signs are counted likewise. A percentage is null where the mean size is within the margin. Agreement between methods doesn't show that they're right.", "quantities": [{"quantity": "log₁₀ K of binding, with 12 outer waters", "methods_and_checks": ["Single points in def2-TZVPD and SMD water, with any CCSD(T) in a local approximation (DLPNO) and near its basis limit, on B3LYP-D4's structures and vibrations of the lowest forms that a learned potential proposed, at 25 °C. Any CCSD(T) has ωB97M-V's outer waters. All methods share their arrangements, which scatter by about 6 kJ/mol a solute, so small differences between members may be chance. Against 553 binding constants that were measured, or follow from measured constants, ωB97M-V's values with 12 outer waters were 2.5 powers of ten off on average (50% of their mean size), with a mean error of +1.8. The other methods' average misses were: PBE0-D3(BJ) 3.3, r²SCAN-D4 2.9, CCSD(T) 2.5 (on 131). Between like-charged cases that differ only in the ion or the ligand, the 2741 changes were off by 67% of their measured mean size, and 92% of the 1754 of a power of ten or more had the right sign. Within one oxidation state, the 2708 changes were off by 67% of their measured mean size, and 92% of the 1736 of a power of ten or more had the right sign. The check of ωB97M-V, whose marks were 2 powers of ten, 50% and 85%, was missed."], "members": [{"member": "Al", "note": "[AlF₅(H₂O)]²⁻ + F⁻ ⇌ [AlF₆]³⁻ + H₂O.", "ωB97M-V": -0.6, "PBE0-D3(BJ)": -1.9, "r²SCAN-D4": -1.5}, {"member": "Sc", "note": "[ScF₅(H₂O)]²⁻ + F⁻ ⇌ [ScF₆]³⁻ + H₂O.", "ωB97M-V": -2.4, "PBE0-D3(BJ)": -3.4, "r²SCAN-D4": -3.4}, {"member": "Ti", "note": "[TiF₅(H₂O)]²⁻ + F⁻ ⇌ [TiF₆]³⁻ + H₂O.", "ωB97M-V": -1.6, "PBE0-D3(BJ)": -1.2, "r²SCAN-D4": -1.7}, {"member": "V", "note": "[VF₅(H₂O)]²⁻ + F⁻ ⇌ [VF₆]³⁻ + H₂O.", "ωB97M-V": -3.7, "PBE0-D3(BJ)": -4.6, "r²SCAN-D4": -4.9}, {"member": "Cr", "note": "[CrF₅(H₂O)]²⁻ + F⁻ ⇌ [CrF₆]³⁻ + H₂O.", "ωB97M-V": -1.7, "PBE0-D3(BJ)": -2.1, "r²SCAN-D4": -2.7}, {"member": "Mn", "note": "[MnF₅(H₂O)]²⁻ + F⁻ ⇌ [MnF₆]³⁻ + H₂O.", "ωB97M-V": -4.2, "PBE0-D3(BJ)": -5.0, "r²SCAN-D4": -5.3}, {"member": "Fe", "note": "[FeF₅(H₂O)]²⁻ + F⁻ ⇌ [FeF₆]³⁻ + H₂O.", "ωB97M-V": -1.7, "PBE0-D3(BJ)": -2.6, "r²SCAN-D4": -2.5}, {"member": "Co", "note": "[CoF₅(H₂O)]²⁻ + F⁻ ⇌ [CoF₆]³⁻ + H₂O. Its record lists a doubt.", "ωB97M-V": -3.1, "PBE0-D3(BJ)": -4.6, "r²SCAN-D4": -4.3}, {"member": "Ga", "note": "[GaF₅(H₂O)]²⁻ + F⁻ ⇌ [GaF₆]³⁻ + H₂O.", "ωB97M-V": 0.2, "PBE0-D3(BJ)": -0.5, "r²SCAN-D4": 0.2}, {"member": "Y", "note": "[YF₅(H₂O)]²⁻ + F⁻ ⇌ [YF₆]³⁻ + H₂O.", "ωB97M-V": 1.0, "PBE0-D3(BJ)": 0.6, "r²SCAN-D4": 0.7}, {"member": "Mo", "note": "[MoF₅(H₂O)]²⁻ + F⁻ ⇌ [MoF₆]³⁻ + H₂O.", "ωB97M-V": -0.7, "PBE0-D3(BJ)": -1.9, "r²SCAN-D4": -1.3}, {"member": "Ru", "note": "[RuF₅(H₂O)]²⁻ + F⁻ ⇌ [RuF₆]³⁻ + H₂O.", "ωB97M-V": -4.7, "PBE0-D3(BJ)": -5.7, "r²SCAN-D4": -6.2}, {"member": "In", "note": "[InF₅(H₂O)]²⁻ + F⁻ ⇌ [InF₆]³⁻ + H₂O.", "ωB97M-V": -2.4, "PBE0-D3(BJ)": -2.6, "r²SCAN-D4": -2.9}, {"member": "La", "note": "[LaF₅(H₂O)]²⁻ + F⁻ ⇌ [LaF₆(H₂O)]³⁻.", "ωB97M-V": -2.3, "PBE0-D3(BJ)": -4.1, "r²SCAN-D4": -2.4}, {"member": "Ce", "note": "[CeF₅(H₂O)]²⁻ + F⁻ ⇌ [CeF₆]³⁻ + H₂O.", "ωB97M-V": 0.8, "PBE0-D3(BJ)": 0.5, "r²SCAN-D4": 0.6}], "agreement": {"margin": 0.5, "all methods": {"on_each_member's_sign": {"agree": 13, "disagree": 0, "too_close_to_tell": 2}, "on_each_pair's_order": {"agree": 81, "disagree": 3, "too_close_to_tell": 21}}, "PBE0-D3(BJ) against ωB97M-V": {"on_each_member's_sign": {"agree": 13, "disagree": 0, "too_close_to_tell": 2}, "on_each_pair's_order": {"agree": 85, "disagree": 2, "too_close_to_tell": 18}, "mean_difference": -0.8, "mean_absolute_difference_as_percent_of_the_mean_size": 41.2, "mean_absolute_difference_in_changes_between_members_as_percent_of_their_mean_size": 31.8}, "r²SCAN-D4 against ωB97M-V": {"on_each_member's_sign": {"agree": 14, "disagree": 0, "too_close_to_tell": 1}, "on_each_pair's_order": {"agree": 87, "disagree": 0, "too_close_to_tell": 18}, "mean_difference": -0.7, "mean_absolute_difference_as_percent_of_the_mean_size": 33.8, "mean_absolute_difference_in_changes_between_members_as_percent_of_their_mean_size": 27.7}}}, {"quantity": "log₁₀ K of binding, with no outer waters", "methods_and_checks": ["Single points in def2-TZVPD and SMD water, with any CCSD(T) in a local approximation (DLPNO) and near its basis limit, on B3LYP-D4's structures and vibrations of the lowest forms that a learned potential proposed, at 25 °C. Each species' form was chosen by ωB97M-V, allowing for outer waters, and so needn't be its lowest without them, or in another method. Against 553 binding constants that were measured, or follow from measured constants, ωB97M-V's values with no outer waters were 9.3 powers of ten off on average (185% of their mean size), with a mean error of +9.3. The other methods' average misses were: PBE0-D3(BJ) 10.0, r²SCAN-D4 10.1, LC-ωPBE-D3(BJ) 10.4, CCSD(T) 9.1 (on 188). Between like-charged cases that differ only in the ion or the ligand, the 2741 changes were off by 121% of their measured mean size, and 93% of the 1754 of a power of ten or more had the right sign. Within one oxidation state, the 2708 changes were off by 120% of their measured mean size, and 93% of the 1736 of a power of ten or more had the right sign. The check of ωB97M-V, whose marks were 2 powers of ten, 50% and 85%, was missed."], "members": [{"member": "Al", "note": "[AlF₅(H₂O)]²⁻ + F⁻ ⇌ [AlF₆]³⁻ + H₂O.", "ωB97M-V": 5.4, "PBE0-D3(BJ)": 5.0, "r²SCAN-D4": 5.9, "LC-ωPBE-D3(BJ)": 4.9}, {"member": "Sc", "note": "[ScF₅(H₂O)]²⁻ + F⁻ ⇌ [ScF₆]³⁻ + H₂O.", "ωB97M-V": 7.6, "PBE0-D3(BJ)": 7.1, "r²SCAN-D4": 7.9, "LC-ωPBE-D3(BJ)": 7.0}, {"member": "Ti", "note": "[TiF₅(H₂O)]²⁻ + F⁻ ⇌ [TiF₆]³⁻ + H₂O.", "ωB97M-V": 6.4, "PBE0-D3(BJ)": 5.9, "r²SCAN-D4": 6.6, "LC-ωPBE-D3(BJ)": 5.7}, {"member": "V", "note": "[VF₅(H₂O)]²⁻ + F⁻ ⇌ [VF₆]³⁻ + H₂O.", "ωB97M-V": 6.2, "PBE0-D3(BJ)": 5.6, "r²SCAN-D4": 5.7, "LC-ωPBE-D3(BJ)": 5.2}, {"member": "Cr", "note": "[CrF₅(H₂O)]²⁻ + F⁻ ⇌ [CrF₆]³⁻ + H₂O.", "ωB97M-V": 6.9, "PBE0-D3(BJ)": 6.5, "r²SCAN-D4": 7.3, "LC-ωPBE-D3(BJ)": 6.3}, {"member": "Mn", "note": "[MnF₅]²⁻ + F⁻ ⇌ [MnF₆]³⁻.", "ωB97M-V": 0.9, "PBE0-D3(BJ)": -0.8, "r²SCAN-D4": 0.5, "LC-ωPBE-D3(BJ)": -1.2}, {"member": "Fe", "note": "[FeF₅(H₂O)]²⁻ + F⁻ ⇌ [FeF₆]³⁻ + H₂O.", "ωB97M-V": 5.4, "PBE0-D3(BJ)": 4.9, "r²SCAN-D4": 5.4, "LC-ωPBE-D3(BJ)": 4.6}, {"member": "Co", "note": "[CoF₅(H₂O)]²⁻ + F⁻ ⇌ [CoF₆]³⁻ + H₂O. Its record lists a doubt.", "ωB97M-V": 4.9, "PBE0-D3(BJ)": 4.4, "r²SCAN-D4": 5.1, "LC-ωPBE-D3(BJ)": 4.0}, {"member": "Ga", "note": "[GaF₅]²⁻ + F⁻ ⇌ [GaF₆]³⁻.", "ωB97M-V": 4.0, "PBE0-D3(BJ)": 2.5, "r²SCAN-D4": 5.0, "LC-ωPBE-D3(BJ)": 2.2}, {"member": "Y", "note": "[YF₅(H₂O)]²⁻ + F⁻ ⇌ [YF₆]³⁻ + H₂O.", "ωB97M-V": 7.8, "PBE0-D3(BJ)": 7.4, "r²SCAN-D4": 8.3, "LC-ωPBE-D3(BJ)": 7.2}, {"member": "Mo", "note": "[MoF₅(H₂O)]²⁻ + F⁻ ⇌ [MoF₆]³⁻ + H₂O.", "ωB97M-V": 8.2, "PBE0-D3(BJ)": 7.7, "r²SCAN-D4": 8.7, "LC-ωPBE-D3(BJ)": 7.5}, {"member": "Ru", "note": "[RuF₅(H₂O)]²⁻ + F⁻ ⇌ [RuF₆]³⁻ + H₂O.", "ωB97M-V": 5.0, "PBE0-D3(BJ)": 4.3, "r²SCAN-D4": 4.8, "LC-ωPBE-D3(BJ)": 4.1}, {"member": "In", "note": "[InF₅(H₂O)]²⁻ + F⁻ ⇌ [InF₆]³⁻ + H₂O.", "ωB97M-V": 7.7, "PBE0-D3(BJ)": 7.4, "r²SCAN-D4": 8.4, "LC-ωPBE-D3(BJ)": 7.2}, {"member": "La", "note": "[LaF₅]²⁻ + F⁻ ⇌ [LaF₆]³⁻.", "ωB97M-V": 5.1, "PBE0-D3(BJ)": 4.0, "r²SCAN-D4": 5.5, "LC-ωPBE-D3(BJ)": 3.9}, {"member": "Ce", "note": "[CeF₅]²⁻ + F⁻ ⇌ [CeF₆]³⁻.", "ωB97M-V": 6.0, "PBE0-D3(BJ)": 4.7, "r²SCAN-D4": 7.1, "LC-ωPBE-D3(BJ)": 4.4}], "agreement": {"margin": 0.5, "all methods": {"on_each_member's_sign": {"agree": 14, "disagree": 1}, "on_each_pair's_order": {"agree": 72, "disagree": 1, "too_close_to_tell": 32}}, "PBE0-D3(BJ) against ωB97M-V": {"on_each_member's_sign": {"agree": 14, "disagree": 1}, "on_each_pair's_order": {"agree": 82, "disagree": 0, "too_close_to_tell": 23}, "mean_difference": -0.727, "mean_absolute_difference_as_percent_of_the_mean_size": 12.5, "mean_absolute_difference_in_changes_between_members_as_percent_of_their_mean_size": 23.0}, "r²SCAN-D4 against ωB97M-V": {"on_each_member's_sign": {"agree": 14, "disagree": 0, "too_close_to_tell": 1}, "on_each_pair's_order": {"agree": 78, "disagree": 0, "too_close_to_tell": 27}, "mean_difference": 0.313, "mean_absolute_difference_as_percent_of_the_mean_size": 7.9, "mean_absolute_difference_in_changes_between_members_as_percent_of_their_mean_size": 26.0}, "LC-ωPBE-D3(BJ) against ωB97M-V": {"on_each_member's_sign": {"agree": 14, "disagree": 1}, "on_each_pair's_order": {"agree": 79, "disagree": 0, "too_close_to_tell": 26}, "mean_difference": -0.967, "mean_absolute_difference_as_percent_of_the_mean_size": 16.6, "mean_absolute_difference_in_changes_between_members_as_percent_of_their_mean_size": 26.5}}}, {"quantity": "the product's shortest bond from the centre to that ligand, in Å", "methods_and_checks": ["B3LYP-D4 in C-PCM water, with no outer waters. Each species' form was chosen by ωB97M-V, allowing for outer waters, and so needn't be its lowest without them, or in another method."], "members": [{"member": "Al", "note": "In [AlF₆]³⁻.", "B3LYP-D4": 1.852}, {"member": "Sc", "note": "In [ScF₆]³⁻.", "B3LYP-D4": 2.045}, {"member": "Ti", "note": "In [TiF₆]³⁻.", "B3LYP-D4": 1.95}, {"member": "V", "note": "In [VF₆]³⁻.", "B3LYP-D4": 1.972}, {"member": "Cr", "note": "In [CrF₆]³⁻.", "B3LYP-D4": 1.946}, {"member": "Mn", "note": "In [MnF₆]³⁻.", "B3LYP-D4": 1.894}, {"member": "Fe", "note": "In [FeF₆]³⁻.", "B3LYP-D4": 1.98}, {"member": "Co", "note": "In [CoF₆]³⁻.", "B3LYP-D4": 1.886}, {"member": "Ga", "note": "In [GaF₆]³⁻.", "B3LYP-D4": 1.942}, {"member": "Y", "note": "In [YF₆]³⁻.", "B3LYP-D4": 2.204}, {"member": "Mo", "note": "In [MoF₆]³⁻.", "B3LYP-D4": 2.082}, {"member": "Ru", "note": "In [RuF₆]³⁻.", "B3LYP-D4": 2.031}, {"member": "In", "note": "In [InF₆]³⁻.", "B3LYP-D4": 2.121}, {"member": "La", "note": "In [LaF₆]³⁻.", "B3LYP-D4": 2.395}, {"member": "Ce", "note": "In [CeF₆]³⁻.", "B3LYP-D4": 2.334}]}]}